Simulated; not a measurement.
{"formula": "Zr2CuSb", "space_group": "P2_1/m", "property": "optical response and colour of a metal", "method": {"name": "r²SCAN", "program": "dft", "known_error": "In our tests on 21 metals, its reflectance near 633 nm missed the measured one by 4 percentage points in the median, but by 19 to 28 in copper, TiN and AuAl₂, and in an earlier test by 38 in VN."}, "notes": ["The spectrum is that of independent particles, without local fields or spin–orbit coupling. The free electrons' damping isn't calculated, but taken as 0.1 eV. The transitions between bands are smeared by 0.1 eV, and their lifetimes, which would smooth peaks and dips, are left out.", "A reflectance is a flat surface's at normal incidence, and the colour is that of its mirror reflection in daylight. They and ε are means over polarisations. The film is free-standing and has that mean ε, and the sunlight is AM1.5G. The sphere is far smaller than the wavelength, and a value for a range is a mean over photon energy.", "r²SCAN puts the filled d bands of Cu too high, so any transitions from them begin too low, in a true metal by some tenths of an eV.", "The lowest plasmon is taken as the first energy at which ε₁ rises through zero with an ε₂ under 2, or under 5 if that zero is sharp. The strongest peak of energy loss can lie far higher. Over 8 eV ε₁ often grazes zero, so the plasmon can be many eV wide, and another zero could have counted. Its energy hasn't been tested against measurement."], "structure": {"cell": {"a": 5.622, "b": 3.892, "c": 7.893, "beta": 110.84}, "sites": [["Zr", "2e", 0.1879, 0.25, 0.437], ["Zr", "2e", 0.2149, 0.25, 0.9174], ["Cu", "2e", 0.6658, 0.25, 0.289], ["Sb", "2e", 0.6574, 0.25, 0.7847]], "relaxed_in": "r²SCAN", "starting_structure": "a calculated one from the Alexandria database"}, "values": {"unscreened_plasma_energy_of_free_electrons_eV": 3.4, "least_unscreened_plasma_energy_over_polarisations_eV": 2.44, "polarisation_of_plasmon_and_onset": "in the direction in which the crystal conducts best", "lowest_plasmon_eV": 16.07, "interband_onset_eV": null, "reflectance_percent": {"450 nm": 43, "550 nm": 45, "633 nm": 45, "650 nm": 45}, "permittivity_at_633_nm": {"ε1": 6.9, "ε2": 16}, "interband_ε2": {"0.5 eV": 40, "0.75 eV": 28, "1 eV": 19, "1.25 eV": 16, "1.5 eV": 13, "2 eV": 16, "3 eV": 13, "5 eV": 10}, "colour_CIELAB": {"L*": 72, "a*": 1, "b*": 2, "C*": 2}, "sunlight_absorbed_by_an_opaque_piece_percent": 52, "daylight_through_a_10_nm_film_percent": 29, "width_of_hyperbolic_range_eV": 0.0, "absorption_of_a_small_sphere_in_water_um2_per_um3": {"400 to 700 nm": 13, "700 to 1350 nm": 7.1}, "mean_interband_ε2_from_800_to_2500_nm": 22}, "ground_state": {"method": "r²SCAN", "program": "dft", "energy_above_hull_meV_per_atom": 71, "magnetic_order": "none"}, "notes_on_the_results": {"notes": ["The free electrons' plasma energy is 3.40 eV (4.5 along b, 3.0 perpendicular to the bc plane and 2.4 along c). The plasmon is given for light polarised in the direction in which the crystal conducts best. That polarisation's ε₁ first rises through zero at 1.15 eV, but with an ε₂ of 13 that is too damped to count as a plasmon. The lowest zero that is sharp, or has little loss, is the plasmon at 16.07 eV.", "For light polarised in the direction in which the crystal conducts best, the ε₂ of the transitions between bands is already over 1 at 0.3 eV, the lowest energy that is looked at, so no onset is given. A clear window, in which it stays under 1 just above the plasmon, is looked for only where the plasmon lies under 5 eV.", "At 633 nm, depending on the polarisation, the reflectance runs from 44 to 47%, a contrast of 2 points by the unrounded values.", "The absorption of a small sphere of it in water has no strong, clear peak between 0.5 and 5 eV, but rises to 43 μm² per μm³ by 5 eV. The sphere's plasmon needs ε₁ near −3.5 and a small ε₂.", "From 0.48 eV to 1.14 eV, ε₁ is negative for one polarisation and positive for another, and that is the widest of several such stretches. But to count as hyperbolic it has to be larger in size than ε₂ in both, and no such range is 0.05 eV wide. Within that stretch it comes nearest at 0.64 eV, where ε is −33 + 30i along b and 6.9 + 38i at 4° from c."]}, "run_times": {"this_property": ["r²SCAN single point with independent-particle optics (8 atoms, 378 k-points, 127 bands, k·p interpolation between the k-points): 1.9 min on 4 vCPUs (AMD EPYC)."]}}